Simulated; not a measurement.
{"material": "amorphous Ga₂₉In₂₉Sn₂₉Zn₁₃ oxide", "nominal_atomic_percent": {"Ga": 11.24, "In": 11.24, "O": 61.24, "Sn": 11.24, "Zn": 5.04}, "how_its_cells_were_made": "The learned potential PET-MAD-S 1.6 cooled 6 melts of about 98 atoms (starting temperature 3400 to 4200 K) at 76 to 93 K/ps, with its pressure corrected to DFT's, to 45% of their starting temperature, and then to 300 K in a few ps. VASP, in r²SCAN+rVV10 without spin, then relaxed each glass's atoms and volume at 0 K. Springs kept the hot anions from pairing. So fast a quench leaves more disorder than a real glass has, and the composition may really crystallise or unmix.", "cell": "Number 6 of 6. One cell's values scatter about the glass's.", "atoms_in_the_cell": {"Ga": 11, "In": 11, "O": 60, "Sn": 11, "Zn": 5}, "structure": {"method": "A learned potential's quench, last relaxed in r²SCAN+rVV10 by our DFT code.", "cubic_cell_side_angstrom": 10.608, "positions_angstrom": {"Ga": [[6.97, 0.4, 6.31], [4.07, 7.12, 3.07], [7.77, 9.8, 9.89], [5.71, 3.09, 7.31], [2.59, 9.6, 9.45], [10.52, 9.28, 10.51], [1.47, 3.96, 6.93], [9.85, 4.78, 8.94], [1.87, 2.16, 1.78], [1.7, 7.04, 0.95], [0.68, 2.47, 4.54]], "In": [[7.01, 6.21, 7.85], [10.24, 1.53, 9.82], [2.88, 1.38, 7.61], [7.78, 3.26, 4.35], [9.4, 0.12, 4.05], [4.67, 0.81, 0.82], [10.09, 4.26, 1.57], [1.91, 5.18, 4.12], [3.61, 4.1, 9.86], [5.0, 9.41, 8.1], [7.28, 6.16, 2.82]], "O": [[2.43, 3.27, 8.42], [7.98, 4.71, 8.92], [2.88, 9.85, 7.49], [3.67, 5.32, 2.98], [9.17, 10.59, 0.23], [3.89, 2.33, 3.53], [8.42, 4.03, 6.19], [10.33, 3.09, 8.36], [7.09, 9.82, 8.16], [0.13, 9.18, 4.16], [9.55, 1.85, 5.13], [1.37, 8.05, 9.97], [4.07, 7.35, 4.9], [2.65, 0.43, 1.51], [5.48, 3.12, 9.15], [9.0, 2.88, 2.73], [6.35, 9.94, 0.44], [0.4, 8.76, 1.65], [2.93, 4.71, 5.97], [7.18, 1.9, 7.37], [3.46, 2.89, 0.98], [5.38, 10.08, 5.96], [9.15, 8.49, 9.4], [3.97, 0.48, 9.41], [7.98, 0.02, 2.67], [2.74, 8.09, 2.24], [1.08, 10.59, 9.8], [6.9, 7.98, 3.9], [6.76, 7.15, 9.81], [5.47, 7.39, 1.82], [4.51, 5.71, 8.74], [10.25, 5.7, 10.44], [9.55, 0.51, 7.92], [0.4, 4.25, 5.32], [5.37, 4.87, 0.65], [6.28, 4.47, 3.53], [8.03, 5.03, 1.16], [1.32, 3.45, 3.04], [0.66, 6.05, 2.2], [5.56, 7.57, 7.11], [6.1, 2.37, 1.37], [1.2, 7.08, 4.65], [8.45, 7.79, 1.83], [0.6, 2.75, 0.57], [5.09, 10.34, 2.84], [8.4, 2.45, 10.45], [4.53, 1.92, 6.45], [9.08, 6.03, 3.98], [2.8, 10.02, 4.62], [6.65, 1.5, 4.74], [8.33, 9.91, 5.72], [4.11, 8.53, 9.79], [8.61, 7.13, 6.91], [0.71, 0.97, 3.22], [3.02, 5.98, 0.28], [1.46, 2.1, 6.22], [0.44, 8.63, 7.09], [5.83, 4.82, 6.61], [2.7, 7.28, 7.24], [0.36, 5.47, 7.63]], "Sn": [[4.7, 0.86, 4.55], [1.78, 9.84, 2.85], [4.87, 6.8, 10.46], [6.7, 9.17, 2.29], [9.14, 9.06, 7.35], [4.17, 6.04, 6.72], [9.12, 2.3, 7.03], [6.93, 3.76, 10.47], [10.19, 7.48, 3.19], [2.04, 8.55, 5.85], [4.78, 3.73, 2.38]], "Zn": [[8.51, 6.73, 0.08], [8.08, 1.57, 1.55], [5.81, 8.27, 5.34], [9.61, 5.64, 5.89], [1.08, 7.1, 8.3]]}}, "density": {"method": "The volume that VASP's r²SCAN+rVV10 gave after the learned potential's quench.", "known_error": "It was 4% from the measured density (root mean square) in 45 oxide glasses and dense films.", "g_per_cm3": 6.43}, "thermal_conductivity": {"method": "Calculated by the harmonic theory of Allen and Feldman, in r²SCAN+rVV10 without spin, by our plane-wave PAW DFT code. That relaxed the cell's atoms again at its volume, to 0.003 eV/Å, and found its force constants by perturbation theory, at 500 eV and Γ. They were interpolated to 4×4×4 wavevectors, with the long-ranged forces of the Born charges. A mode's diffusivity sums its couplings to the others by the heat flux, and we gave that sum's delta function a Gaussian's standard deviation of 1.1 meV, which is four spacings of the lower half of the modes. The modes have Bose–Einstein statistics, and the structure is frozen at every temperature. Anharmonicity, the long free paths of sound waves, any electrons' heat and a film's interfaces are left out.", "known_error": "It usually reads low, and it failed its check on films. For about 55 bulk oxide glasses at room temperature, it gave a median 0.8 of the measured value, and 0.65 to 1.1 for eight in ten. About a quarter of those were measured as diffusivities, which we multiplied by our own heat capacities. For 19 oxide and nitride films the median was 0.8 too, but that range was 0.5 to 1.6, and it predicted the changes between one laboratory's films no better than assuming none. In–Zn and In–Ga–Zn oxides read 0.45 to 0.75, and no oxide of Hf or Zr could be checked. Other temperatures are nearly unchecked, and the cold values can be much lower still, as Si₃N₄'s was at 100 K.", "at_300_k_w_per_m_k": 0.848, "along_x_y_and_z_at_300_k_w_per_m_k": [0.821, 0.86, 0.863], "by_temperature_w_per_m_k": {"100 K": 0.469, "150 K": 0.622, "200 K": 0.726, "250 K": 0.798, "300 K": 0.848, "400 K": 0.909, "500 K": 0.942, "600 K": 0.962}}, "dielectric_response": {"method": "Perturbation theory in r²SCAN+rVV10 by our DFT code, on a shifted 2×2×2 mesh, with the ions' part from the harmonic modes at Γ. One soft mode can dominate that part in a cell.", "known_error": "These weren't themselves checked against measurements. In 356 oxide cells both constants were a median 2% above those of a method in VASP, whose static constant erred by about 25% against measured oxides. That one was 1.6 to 1.8 times too high for five of nine films with much La or Zr, and only 0.4 to 0.6 of the four highest measured constants, those of Nb₂O₅, SrTa₂O₆, LaLuO₃ and a bismuth borate.", "electronic_dielectric_constant": 4.25, "static_dielectric_constant": 15.0, "mean_born_charges_e": {"Ga": 3.03, "In": 3.32, "O": -2.1, "Sn": 4.08, "Zn": 2.18}}, "run_times": ["r²SCAN+rVV10 relaxation, perturbation theory with a field and Allen–Feldman sums in our DFT code (98 atoms): 496 s on 16 vCPUs (AMD EPYC)."]}